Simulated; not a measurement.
{"formula": "Ca2YAg2", "space_group": "P4/mbm", "property": "relaxed structure and formation energy", "method": {"name": "r²SCAN", "program": "dft", "known_error": "On alloys and other crystals with few anions or none in our tests, it missed measured formation enthalpies by 0.05 eV per atom and volumes by 1.5% on average. Its competing phases and elements may have used any of our builds. Put on one zero, their energies agreed within 0.13 meV per atom in nine of ten, but about one magnetic run in fifty ended in another state."}, "notes": ["A learned potential took the relaxation's first steps, and DFT finished it. No distortion of lower symmetry was looked for, except any that an order of spins or orbitals brings, so the crystal may be unstable against one.", "The hull is built from a list of measured and predicted phases of these elements, in the same method. Most of those were relaxed by a learned potential and then loosely by DFT, which in a few left the potential's cell as it was.", "In our tests the cohesive energies of 22 transition metals missed by 0.4 eV per atom on average, and a compound carries its elements' errors in proportion.", "The states at the Fermi level are averaged over about 0.1 eV.", "The formation energy is relative to fcc Ca, hcp Y (ferromagnetic in r²SCAN, unlike the real metal; the moments lower that metal by about 40 meV per Y atom) and fcc Ag.", "Our list of phases has no other structure of this formula, so none was compared."], "values": {"formation_energy_eV_per_atom": -0.222, "energy_above_hull_meV_per_atom": 47, "cohesive_energy_eV_per_atom": 3.03, "band_gap_eV": 0.0, "states_at_fermi_level_per_eV_per_atom": 0.53, "unenhanced_sommerfeld_coefficient_mJ_per_K2_per_mol_of_atoms": 1.26, "density_g_per_cm3": 4.6, "volume_Å3_per_atom": 27.76, "magnetic_order": "none", "dimensions_of_bonding": 3, "is_polar": false, "nearest_neighbours_Å": {"Ag–Ag": 2.85, "Y–Ag": 3.11, "Ca–Ag": 3.19}, "neighbours": {"Ca": "6 Ag (2 at 3.19 and 4 at 3.24 Å), 4 Y at 3.69 Å and 1 Ca at 3.75 Å", "Y": "4 Ag at 3.11 Å and 8 Ca at 3.69 Å [distorted cuboctahedron]", "Ag": "1 Ag at 2.85 Å, 2 Y at 3.11 Å and 6 Ca (2 at 3.19 and 4 at 3.24 Å)"}, "lowest_mixture_of_other_formulas": [{"formula": "Ca5Ag3", "space_group": "I4/mcm", "share_of_atoms": 0.64, "formation_energy_eV_per_atom": -0.257, "structure_is_from": "the Materials Project"}, {"formula": "YAg", "space_group": "Pm-3m", "share_of_atoms": 0.24, "formation_energy_eV_per_atom": -0.323, "structure_is_from": "the Materials Project"}, {"formula": "Y2Ag", "space_group": "Pnma", "share_of_atoms": 0.12, "formation_energy_eV_per_atom": -0.221, "structure_is_by_analogy": true}], "energy_above_that_mixture_meV_per_atom": 47}, "structure": {"cell": {"a": 7.889, "c": 4.461}, "sites": [["Ca", "4g", 0.1678, 0.6678, 0], ["Y", "2b", 0, 0, 0.5], ["Ag", "4h", 0.3724, 0.8724, 0.5]], "relaxed_in": "r²SCAN", "before_relaxation": {"source": "a calculated one from the Alexandria database", "space_group": "P4/mbm", "cell": {"a": 7.969, "c": 4.422}, "sites": [["Ca", "4g", 0.1674, 0.6674, 0], ["Y", "2b", 0, 0, 0.5], ["Ag", "4h", 0.3706, 0.8706, 0.5]]}}, "notes_on_the_results": {"notes": ["No lower state came from starting with parallel or opposed spins."]}, "run_times": {"relaxation_and_ground_state": ["The learned potential PET-MAD, first guess at the structure, which DFT may not use (10 atoms): 19 s on 4 vCPUs (AMD EPYC).", "r²SCAN single point, 7 runs (10 atoms): from 8 s (128 k-points, light settings) to 17 s (128 k-points, spin-polarised, light settings) on 4 vCPUs (AMD EPYC), summing to 99 s.", "r²SCAN single point, 3 runs (20 atoms, 64 k-points, spin-polarised, light settings): 15 to 27 s each on 16 vCPUs (AMD EPYC), summing to 60 s.", "r²SCAN relaxation (10 atoms, 160 k-points, 3 steps): 9 s on 16 vCPUs (AMD EPYC).", "r²SCAN single point with band energies (10 atoms, 160 k-points, bands at 90 k-points): 10 s on 16 vCPUs (AMD EPYC).", "Together these used 29 vCPU-minutes."]}}